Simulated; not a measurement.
{"formula": "Ca2Cu2Au", "space_group": "C2/m", "property": "Bader charges", "method": {"name": "r²SCAN, with Bader's analysis of the density", "program": "our DFT code", "known_error": "In our tests on over 100 crystals, our DFT code's and VASP's mean charges of an element differed by 0.01 e in the median, and by about 0.3 e at most, in perchlorates, where our DFT code's match a calculation with all the electrons."}, "notes": ["Sites are numbered by element in the order of the structure's list, and are given only where an element's atoms differ by 0.05 e or more.", "A Bader charge is not an oxidation state: in a salt it's usually smaller, and in an alloy it also counts how the atoms share the space.", "Our own script averages the atoms' charges, and gives any maximum of the density on a bond between two like atoms of a non-metal or metalloid to those atoms.", "Electrons between the atoms, as in an electride, count as an atom's unless the density has a maximum there.", "The values leave out spin–orbit coupling."], "values": {"mean_charges_e": {"Ca": 1.36, "Cu": -0.74, "Au": -1.25}, "charges_of_unlike_sites_e": {"Cu1": -0.38, "Cu2": -1.1}, "mean_basin_volumes_Å3": {"Ca": 15.0, "Cu": 24.4, "Au": 29.5}}, "structure": {"cell": {"a": 10.484, "b": 4.326, "c": 10.715, "beta": 117.02}, "sites": [["Ca", "4i", 0.0182, 0, 0.3398], ["Ca", "4i", 0.197, 0, 0.1165], ["Cu", "4i", 0.3692, 0, 0.4472], ["Cu", "4i", 0.4887, 0, 0.1061], ["Au", "4i", 0.2761, 0, 0.6596]], "relaxed_in": "r²SCAN", "starting_structure": "a calculated one from the Alexandria database"}, "ground_state": {"method": "r²SCAN", "program": "our DFT code", "energy_above_hull_meV_per_atom": 82, "magnetic_order": "none"}, "run_times": {"this_property": ["Our DFT code, r²SCAN single point with Bader charges (10 atoms, 480 k-points): 19 s on 16 vCPUs (AMD EPYC)."]}}